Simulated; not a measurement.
{"formula": "MgCu2", "space_group": "Fd-3m", "property": "relaxed structure and ground state", "method": {"name": "AM05", "program": "VASP 6.6.1", "in_general": "The crystal is relaxed with density functional theory in VASP, a plane-wave PAW code, using AM05, a GGA functional, with spin. DFT starts from a learned potential's guess (PET-MAD or PET-OMat) where that lies near the starting structure, and from the starting structure too where the guess goes far. A few collinear magnetic orders are tried wherever a moment survives, and the relaxation keeps the starting symmetry unless such an order lowers it. All this is at 0 K, for perfectly ordered crystals, without zero-point energy, spin–orbit coupling, a Hubbard U or long-range dispersion forces. VASP gives the energies, forces and stresses, and our own optimiser moves the atoms and the cell, with the stress corrected for the finite cutoff."}, "structure": {"origin_choice": 2, "cell": {"a": 6.952}, "sites": [["Mg", "8a", 0.125, 0.125, 0.125], ["Cu", "16d", 0.5, 0.5, 0.5]], "relaxed_in": "AM05", "starting_structure": "a measured one from the Crystallography Open Database", "before_relaxation": {"space_group": "Fd-3m", "origin_choice": 2, "cell": {"a": 7.021}, "sites": [["Mg", "8a", 0.125, 0.125, 0.125], ["Cu", "16d", 0.5, 0.5, 0.5]]}}, "values": {"volume_Å3_per_atom": 14.0, "density_g_per_cm3": 5.99, "formation_energy_eV_per_atom": -0.117, "band_gap_eV": 0.0, "magnetic_order": "none"}, "measured": ["Measured at an unlisted temperature: a = 7.021 Å (Zeitschrift für Metallkunde 43, 396, 1952; COD 1524810). The relaxed volume is 2.9% smaller."], "notes_on_the_results": {"notes": ["Relaxed MgCu₂: space group Fd-3m, 6 atoms in the primitive cell, 14.00 Å³ per atom, 5.99 g/cm³", "Neighbours: Mg has 12 Cu at 2.88 Å and 4 Mg at 3.01 Å. Cu has 6 Cu at 2.46 Å and 6 Mg at 2.88 Å [icosahedron].", "Formation energy: −0.117 eV per atom, from hcp Mg (space group P6_3/mmc) and fcc Cu (space group Fm-3m).", "Magnetism: no moments. No lower state came from starting with parallel spins.", "Band gap (AM05): none, so it is a metal. The density of states at the Fermi level, averaged over about 0.1 eV, is 0.39 per eV per atom."]}, "run_times": {"this_calculation": ["VASP, AM05 single point, 4 runs (6 atoms): from 12 s (7×7×7 k-mesh, light settings) to 22 s (8×8×8 k-mesh) on 16 vCPUs, summing to 67 s.", "The learned potential PET-OMat, finite-difference Hessian to precondition DFT's relaxation (6 atoms): 8 s on 4 vCPUs (Intel Xeon).", "VASP, AM05 relaxation (6 atoms, 6×6×6 k-mesh, 3 steps): 30 s on 16 vCPUs (AMD EPYC).", "VASP, AM05 single point with band energies (6 atoms, 8×8×8 k-mesh, bands at 68 k-points): 43 s on 16 vCPUs (AMD EPYC).", "Together these used 38 vCPU-minutes."]}}